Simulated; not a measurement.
{"formula": "HoOs2Si2", "space_group": "I4/mmm", "property": "electric field gradients and quadrupole couplings", "method": {"name": "r²SCAN", "program": "our DFT code", "known_error": "These runs use's own PAW data, which differ from the ground state's."}, "notes": ["The gradients are for atoms at rest. Vzz is the tensor's principal value of largest size. A coupling is the size of eQVzz/h, for the isotope's tabulated quadrupole moment Q (Stone, IAEA, INDC(NDS)-0833, 2021).", "Spin–orbit coupling is left out, which can move the gradients at and beside Os. In our tests it moved some heavy elements' by next to nothing, and Bi's in Bi₂Se₃ by over half.", "We haven't compared a gradient at Os with measurement, so the known error doesn't cover it.", "In our tests on five metals of lanthanides with 4f in the core, each relaxed in both codes, our DFT code's and VASP's gradients at atoms other than the lanthanide and Pt differed by up to a quarter, and small ones and their asymmetries by more.", "Any hyperfine field from the 4f moments of Ho is left out.", "The remaining notes are on the crystal's structure and ground state.", "Ho is calculated as trivalent, with its 4f electrons held in the core, so their moment and levels are left out. Its PAW file is pslibrary's, regenerated with an added f projector that was set by agreement with VASP.", "The ground state's values with spin–orbit coupling are our DFT code's without it, plus the changes that VASP finds in r²SCAN, since our DFT code can't add it with our PAW files that hold 4f electrons in the core."], "caution": "Some of these results are doubtful; see the notes after them.", "structure": {"cell": {"a": 4.154, "c": 9.572}, "sites": [["Ho", "2a", 0, 0, 0], ["Os", "4d", 0, 0.5, 0.25], ["Si", "4e", 0, 0, 0.3714]], "relaxed_in": "r²SCAN", "starting_structure": "a measured one from the Crystallography Open Database"}, "values": {"sites": {"Ho": {"Vzz_1e21_V_per_m2": null}, "Os": {"Vzz_1e21_V_per_m2": 17.9, "asymmetry": 0.0, "Vzz_axis": "along c", "isotope": "189Os", "quadrupole_coupling_size_MHz": 373, "highest_NQR_line_MHz": 186}, "Si": {"Vzz_1e21_V_per_m2": 1.61, "asymmetry": 0.0}}}, "ground_state": {"method": "r²SCAN", "program": "our DFT code", "energy_above_hull_meV_per_atom": 0, "magnetic_order_without_4f_moments": "none"}, "notes_on_the_results": {"notes": ["In 10²¹ V/m², Vzz comes out as −20.4 (asymmetry 0.00) at Ho. That isn't given as a value, since the 4f electrons are frozen as a round shell, which leaves out their own gradient.", "By Löwdin's projections in our DFT code, Os's d orbitals hold 7.28 electrons, and dxy + dx²−y² − (dxz + dyz)/2 − dz² is −0.18, with z along the axis of Vzz. These counts move charge from anions to cations, so they compare only between sites with like neighbours, and to about 0.03 electron. A positive imbalance makes Vzz more positive, but uneven p orbitals, which aren't counted, often outweigh it.", "At Si, a coarser mesh of k-points may change the gradient by up to a quarter, or by 0.04 × 10²¹ V/m² where it is small."]}, "run_times": {"this_property": ["Our DFT code, r²SCAN single point with electric field gradients (5 atoms, 4,800 k-points): 23 s on 4 vCPUs (Intel Xeon).", "Our DFT code, r²SCAN single point with electric field gradients on a coarser k-mesh as a check (5 atoms, 2,304 k-points): 9 s on 4 vCPUs (AMD EPYC).", "Our DFT code, r²SCAN single point (5 atoms, 1,152 k-points): 10 s on 4 vCPUs (AMD EPYC).", "Together these used 2.8 vCPU-minutes."]}}